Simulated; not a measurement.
{"formula": "PbBPO5", "space_group": "P3_121", "property": "surface energy and band edges", "of": {"face": "(1 1 -2 2)", "terminations": ["O, with O at 0.57 Å, PbPO2 at 1.53 Å, PbB2PO4 at 1.92 Å, half a plane of O at 2.20 Å and O at 2.32 Å beneath it as cut", "half a plane of O, with PbPO at 1.49 Å, 2 O at 1.75 Å, BO at 1.90 Å and O at 2.29 Å beneath it as cut"]}, "method": {"name": "r²SCAN on a slab", "program": "dft"}, "notes": ["The cut isn't flat, but goes round some atoms.", "The cut breaks 18.8 Pb–O (2.53 to 2.86 Å) and 3.4 B–O (1.44 to 1.51 Å) bonds per nm², for the two new faces together.", "The slab's two sides differ, so its energy and stress are their means, and any pair of numbers is in the order of the terminations.", "The slab is bare and stoichiometric. A learned potential (PET-OMat) chose its cut.", "The values leave out spin–orbit coupling.", "The remaining notes are on the crystal's structure and ground state.", "The gap in r²SCAN is typically 20 to 30% too narrow, by our tests.", "With spin–orbit coupling a gap in r²SCAN is usually too narrow, so it needn't be nearer the real one than the gap without."], "caution": "Some of these results are doubtful; see the notes after them.", "values": {"mean_surface_energy_J_per_m2": null, "ionisation_energy_eV": null, "electron_affinity_eV": null}, "structure": {"cell": {"a": 6.929, "c": 6.875}, "sites": [["Pb", "3a", 0.3897, 0, "1/3"], ["B", "3a", 0.902, 0, "1/3"], ["P", "3b", 0.4009, 0, "5/6"], ["O", "3b", 0.9564, 0, "5/6"], ["O", "6c", 0.1381, 0.5824, 0.3102], ["O", "6c", 0.1473, 0.3328, 0.0396]], "relaxed_in": "r²SCAN", "starting_structure": "a calculated one from the Materials Project", "slab": {"atoms": 192, "thickness_A": 19.5, "surface_cell": {"a": 9.76, "b": 12.0, "gamma": 90.0}}}, "ground_state": {"method": "r²SCAN", "program": "dft", "energy_above_hull_meV_per_atom": 0, "magnetic_order": "none"}, "notes_on_the_results": {"notes": ["As cut, the slab has an electric field inside, from a polar cut or from charge that passes between its sides, and it wasn't relaxed. Another termination of this face needn't have one. Such a field tilts a slab's levels, and makes its energy depend on its thickness. So its figures are unreliable, and none is given as a value."], "on_the_method": {"known_error": "None applies, since it gives no value."}}, "run_times": {"this_property": ["The learned potential PET-OMat, first guess at the structure, which DFT may not use (24 atoms): 10 s on 4 vCPUs (AMD EPYC).", "The learned potential PET-OMat, screening and relaxations of candidate slabs, 5 runs (at most 128 atoms): from 3.2 min (1 face) to 15 min (12 faces) on 16 vCPUs, summing to 30 min.", "r²SCAN relaxation in a fixed cell, 4 runs (cell with vacuum): from 22 s (48 atoms, 9 k-points, 8 steps) to 3.9 min (192 atoms, 3 k-points, 14 steps) on 16 vCPUs, summing to 7.0 min.", "r²SCAN single point, 7 runs: from 16 s (24 atoms, 36 k-points) to 70 s (24 atoms, 72 k-points) on 4 vCPUs, summing to 4.2 min.", "r²SCAN single point, 10 runs: from 20 s (72 atoms, 9 k-points, cell with vacuum) to 6.6 min (144 atoms, 36 k-points, cell with vacuum) on 16 vCPUs (AMD EPYC), summing to 22 min.", "r²SCAN single point (120 atoms, 6 k-points, cell with vacuum): 5 s on one H100 GPU.", "r²SCAN single point with band energies, 2 runs (cell with vacuum): 39 s (72 atoms, 9 k-points, bands at 16 k-points) and 5.5 min (192 atoms, 6 k-points, bands at 11 k-points) on 16 vCPUs (AMD EPYC).", "r²SCAN single point with band energies, 2 runs (24 atoms, bands at 1 k-point): 10 s (18 k-points) and 10 s (3×3×3 k-mesh) on 4 vCPUs (AMD EPYC).", "HSE06 single point with band energies (24 atoms, 18 k-points, bands at 2 k-points): 23 s on 16 vCPUs (AMD EPYC).", "HSE06 single point (48 atoms, 4 k-points, cell with vacuum): 36 s on 16 vCPUs (AMD EPYC).", "Together these used 18 vCPU-hours and 5 s of an H100.", "These runs were for 5 cuts of its faces together."]}}